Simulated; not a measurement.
{"fragment": "Al(CH3)Cl2", "formula": "AlCH3Cl2", "face": "Ru(0001)", "about": "Part of a network of reactions for the thermal atomic layer deposition of Ru on itself. The slab was cut from the crystal at rev-vdW-DF2's lattice (a = 2.711, c = 4.276 Å), and is 6.4 Å thick, with its lowest 50% of atoms held. In rev-vdW-DF2's tests of this slab with Cl, CO and an adatom, a finer k-mesh than the energies' moved an energy of adsorption by up to 0.01 eV (0.5%), a wider cell (where the site was the same) by 0.01 eV (0.6%), and more held layers by 0.07 eV (3.3%), where the percentages are of those energies' mean size.", "method": "Plane-wave PAW DFT. rev-vdW-DF2 made the structures and vibrations, from starts that learned potentials proposed, and r²SCAN+rVV10, optB88-vdW and RPBE are single points on those structures. optB88-vdW is close kin to rev-vdW-DF2, so their agreement shows little, and RPBE has no dispersion, so it binds large fragments too weakly. A star marks what is adsorbed. Each fragment is alone in its cell on a clean face, where a film that grows is crowded and rough. Energies are electronic, with no zero-point energy unless they say so. The slab is Ru64, with its lowest 32 atoms held, in a cell of 1.02 nm² by 25 Å, with a dipole correction. Its k-mesh is 2×2 shifted for structures and 3×3 shifted for energies, which are extrapolated from a Gaussian smearing of 0.2 eV. Each energy had a search for lower electronic states. rev-vdW-DF2's also tested for a magnet, and the other methods have spin only where it found one. Free molecules and solids were relaxed in rev-vdW-DF2 too, in cells and meshes of their own, and each method has one cutoff for them and the slab. Atoms count as bonded within 1.22 times the sum of their covalent radii plus 0.1 Å, and hollows of different stacking aren't told apart. Wavenumbers are with the slab held still, so by the reduced mass the stretch of a bond to one of its atoms is too low, by up to about half where that atom is much the lighter.", "search": "The learned potential PET-MAD relaxed 112 starts, which were made by docking it at random sites. It then tried 64 changes to the lowest. Another learned potential relaxed 144 more starts. DFT relaxed 6 of the proposed structures.", "known_errors": ["Against 9 binding energies of H, O and small molecules on Ru, Rh and Ir, derived from measurements, the mean absolute error was 0.33 eV (29% of the mean size) in rev-vdW-DF2, 0.49 (43%) in r²SCAN+rVV10, 0.33 (29%) in optB88-vdW and 0.29 (25%) in RPBE. In rev-vdW-DF2, all of them were too strong. RPBE's error is mostly that of NH₃ and two alkanes, which it binds too weakly or not at all. In rev-vdW-DF2, 7 differences between them of over 0.2 eV (0.61 on average) were 25% off, and 100% had the right sign. So rev-vdW-DF2 missed our pass mark (0.2 eV and 25%, with differences under 50% off and 85% right in sign). Trends between faces are barely tested. No measured case had a halogen, a precursor or a large ligand, or was on Mo or a compound.", "In all 26 whole reactions that were checked against tabulated enthalpies (of metal halides, carbonyls and RuO₄), all four methods put the way from the gaseous precursor to the film too far uphill, by a mean 1.6 to 1.9 eV a molecule (47% to 57% of the mean size). Their spread doesn't show this error, and how it's shared among the steps is unknown.", "A random 75 early fragments were searched again, about three times as hard and from another seed. In rev-vdW-DF2 that found a state over 0.1 eV lower (3% of a mean formation energy) in 6 of them, by at most 0.8 eV. The larger ones among them had had about 50 to 65 starts on PET-MAD, where later ones have 112."], "first_starts_that_became_something_else_on_PET-MAD": {"Al(CH3)Cl* + Cl*": 21, "Al(CH3)* + 2 Cl*": 4, "AlCl2* + CH3*": 1}, "adsorption_energy_eV": {"reaction": "Al(CH3)Cl2(g) → Al(CH3)Cl2*", "rev-vdW-DF2": -2.48, "r²SCAN+rVV10": -2.81, "optB88-vdW": -2.31, "RPBE": -1.01, "range": "1.80 eV, 84% of their mean size (0.50 eV without RPBE)", "signs": "agree"}, "formation_energy_eV": {"reaction": "Al(solid) + CH4(g) + 2 HCl(g) → Al(CH3)Cl2* + 1.5 H2(g)", "rev-vdW-DF2": -4.01, "r²SCAN+rVV10": -4.36, "optB88-vdW": -4.09, "RPBE": -2.43, "range": "1.93 eV, 52% of their mean size (0.35 eV without RPBE)", "signs": "agree"}, "desorption": {"about": "Whole, by detailed balance with an ideal gas, assuming that every collision sticks with no barrier, on 15 sites a nm². It may react sooner. The adsorbate's atoms vibrate harmonically on a rigid slab, with imaginary modes and those under 50 cm⁻¹ raised to that, which understates the entropy of what is loosely bound.", "°C": [200, 300, 400], "rev-vdW-DF2_zero_point_change_on_adsorbing_eV": -0.0, "free_energy_of_adsorption_at_10_Pa_eV": {"rev-vdW-DF2": [-1.2, -0.94, -0.69], "r²SCAN+rVV10": [-1.53, -1.27, -1.02], "optB88-vdW": [-1.03, -0.78, -0.52], "RPBE": [0.27, 0.53, 0.78]}, "log10_rate_constant_per_s": {"rev-vdW-DF2": [-8.9, -4.4, -1.4], "r²SCAN+rVV10": [-12.4, -7.4, -3.8], "optB88-vdW": [-7.1, -3.0, -0.1], "RPBE": [6.8, 8.5, 9.6], "range": [19.2, 15.9, 13.4], "range_without_RPBE": [5.3, 4.4, 3.7]}}, "in_rev-vdW-DF2": {"bonded": "Al to 3 Ru; Cl to 3 Ru (×2)", "bonds_to_the_slab_Å": {"Al1–Ru(s)": [2.46, 2.67, 2.68], "Cl6–Ru(s)": [2.44, 2.57, 2.59], "Cl7–Ru(s)": [2.44, 2.56, 2.57]}, "own_bonds_Å": {"Al1–C2": 1.95, "C2–H3": 1.1, "C2–H4": 1.1, "C2–H5": 1.1}, "bader_charge_e": 0.11, "bader_charges_e": {"Al1": 1.78, "C2": -0.73, "H3": 0.02, "H4": 0.02, "H5": 0.02, "Cl6": -0.5, "Cl7": -0.5}, "work_function_eV": {"clean": 5.3, "with_it": 4.85}, "d_band_centre_of_the_bonded_atoms_when_clean_eV": -1.46, "largest_move_of_a_slab_atom_Å": 0.06, "wavenumbers_cm-1": "57 71 89 90 92 118 119 137 141 216 228 245 635 645 652 1166 1393 1395 2941 3021 3028", "poses_and_their_eV_above_it_on_the_structures_mesh": [["Al to 3 Ru; Cl to 3 Ru (×2)", 0.0], ["Al to 3 Ru; Cl to 1 Ru (×2)", 0.22], ["Al to 3 Ru; Cl to 1 Ru (×2)", 0.23]], "structure_Å": "Al1 0.00 0.00 2.06; C2 -0.07 -0.05 4.02; H3 0.81 -0.56 4.42; H4 -0.10 0.97 4.43; H5 -0.97 -0.59 4.35; Cl6 -1.75 2.32 1.99; Cl7 1.14 -2.68 1.99; Ru(s) -0.27 -1.75 0.05; Ru(s) -1.64 0.62 0.04; Ru(s) 1.15 0.65 0.00; Ru(s) -2.97 2.96 -0.01; Ru(s) -0.25 2.98 0.02; Ru(s) 1.10 -4.08 -0.02; Ru(s) 2.47 -1.73 0.01"}, "doubts": ["Some of these results are doubtful; see the notes after them."], "notes_on_the_results": {"doubts": ["It is 0.22 eV higher in rev-vdW-DF2 in the lowest pose found with no bond past the usual limit.", "In DFT 3 of its 6 starts didn't stay whole, and the lowest of those became Al(CH3)* + 2 Cl*, so this minimum may be a high and short-lived one, whose energy is no guide to how strongly the face binds it."]}, "run_times": ["a search for a fragment's poses with the learned potential PET-MAD (71 atoms): 798 s on 16 vCPUs (Intel Xeon).", "relaxations with a learned potential, and not DFT (71 atoms): 20 s on one shared H100.", "rev-vdW-DF2 relaxation of a slab, 7 runs (64 to 71 atoms): 29 to 458 s each on 16 vCPUs (AMD EPYC, Intel Xeon).", "rev-vdW-DF2 single point on a slab, with a search for lower electronic states, 3 runs (64 to 71 atoms): 18 to 319 s each on 16 vCPUs (AMD EPYC).", "r²SCAN+rVV10 single point on a slab, with a search for lower electronic states, 2 runs (64 to 71 atoms): 115 to 157 s each on 16 vCPUs (AMD EPYC).", "optB88-vdW single point on a slab, with a search for lower electronic states, 2 runs (64 to 71 atoms): 35 to 201 s each on 16 vCPUs (AMD EPYC, Intel Xeon).", "RPBE single point on a slab, with a search for lower electronic states, 2 runs (64 to 71 atoms): 31 to 101 s each on 16 vCPUs (AMD EPYC, Intel Xeon).", "rev-vdW-DF2 force constants of an adsorbate by finite differences in the DFT code, 2 runs (71 atoms): 600 to 1,541 s each on 16 vCPUs (Intel Xeon)."]}